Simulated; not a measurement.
{"material": "amorphous Si₅₁Al₄₉ oxynitride with 29% N", "family": "silicate glasses and oxynitrides", "design": {"base": "Si", "second": "Al", "second_percent": 49, "third": null, "third_percent": 0, "fourth": null, "fourth_percent": 0, "nitrogen": 29}, "nominal_atomic_percent": {"Al": 19.35, "N": 17.55, "O": 42.97, "Si": 20.14}, "method": "One cell of this glass, which learned potentials quenched from the melt and DFT then relaxed. One cell's values scatter about the glass's. Springs kept the hot anions from pairing. So fast a quench leaves more disorder than a real glass has, and the composition may really crystallise or unmix. VASP then calculated the cells in r²SCAN+rVV10 at one k-point, without spin. A cell counts as relaxed if no force is over 0.15 eV/Å. A learned potential proposes how the ions follow a strain or a field, and directions in which it slides are pinned. That can leave one cell's modulus a fifth too high. The moduli are Voigt's averages, an upper bound. Neighbours are counted within 1.32 times the cation's usual distance to its three nearest anions, and their means are over the cations. The mean bond length averages each kind of bond's median. The formation energy is from the elements' crystals and molecules, whose runs had their own cutoff and k-meshes, with no correction. The electrons' responses are plain r²SCAN's. The spectrum is of independent electrons on a finer mesh, with the empty bands raised by HSE06's shift. Tauc's line is fitted where α is 30,000 to 200,000 per cm, and no gap is given where it ends well below the cells' lowest transitions. The index is at 633 nm, from ε∞ in a finite field, with that spectrum's dispersion.", "check_against_measurements": {"summary": "Against measurements on dense films and bulk glasses of oxides and oxynitrides, this method's mean error, and its root-mean-square error in a change, were: density 1% low and 5% (45 cases); Young's modulus 18% low and 21% (29 cases); index 1% high and 3% (34 cases); dielectric constant κ 3% low and 37% (76 cases); Tauc gap 13% low and 23% (31 cases, and 1 with no value). Over amorphous materials of all sorts, they were 1% high and 2% for 50 bond lengths, and 1% high and 13% for 53 coordination numbers. No formation energy or thermal conductivity was compared.", "properties": {"density": {"bar": "met", "least_change_taken_as_resolved": "12%"}, "Young's modulus": {"bar": "missed, with an error in a change of 21% (23% among films), against a bar of 11% and 64% for predicting no change", "least_change_taken_as_resolved": "26%"}, "refractive index": {"bar": "missed, with an error in a change of 4.1% among films, against a bar of 3.5% and 19% for predicting no change", "least_change_taken_as_resolved": "7%"}, "dielectric constant κ": {"bar": "missed, with an error in a change of 37% (45% among films), against a bar of 15% and 90% for predicting no change", "least_change_taken_as_resolved": "45%"}, "Tauc gap": {"bar": "missed, with an error in a change of 23%, against a bar of 9% and 39% for predicting no change", "least_change_taken_as_resolved": "26%"}, "mean bond length": {"bar": "missed, with an error in a change of 2.7% among films, against a bar of 2% and 22% for predicting no change", "least_change_taken_as_resolved": "4%"}, "mean coordination number": {"bar": "missed, with an error in a change of 13% (15% among films), against a bar of 10% and 69% for predicting no change", "least_change_taken_as_resolved": "17%"}}}, "atoms_in_the_cell": {"Al": 19, "N": 17, "O": 43, "Si": 20}, "density_g_per_cm3": 2.782, "youngs_modulus_gpa": 142.174, "mean_coordination": 4.205, "mean_bond_length_angstrom": 1.751, "formation_energy_ev_per_atom": -2.464, "static_dielectric_constant": 6.938, "refractive_index": 1.704, "tauc_gap_ev": 5.37, "bulk_modulus_gpa": 93.994, "shear_modulus_gpa": 56.965, "electronic_dielectric_constant": 2.849, "hse06_gap_between_levels_at_gamma_ev": 4.772, "failures": [], "structure_from_the_learned_potential": {"cubic_cell_side_angstrom": 10.636, "positions_angstrom": {"Al": [[8.694, 1.533, 0.82], [8.52, 0.053, 3.512], [8.571, 4.747, 0.854], [9.77, 1.576, 5.458], [0.15, 9.521, 4.463], [10.085, 7.267, 6.738], [6.272, 3.091, 10.547], [7.101, 6.023, 3.117], [9.928, 7.942, 1.95], [1.256, 9.699, 10.563], [9.877, 4.664, 4.203], [4.725, 4.913, 4.76], [7.138, 8.306, 8.356], [2.291, 3.771, 3.237], [2.882, 1.54, 1.644], [4.599, 6.223, 7.061], [5.286, 5.527, 9.806], [2.158, 6.523, 1.962], [2.133, 5.29, 5.498]], "N": [[5.463, 5.153, 3.126], [8.417, 4.504, 2.817], [3.148, 8.001, 1.703], [1.112, 10.264, 8.771], [9.556, 3.315, 5.39], [1.954, 10.543, 2.039], [5.518, 1.522, 9.974], [2.904, 8.982, 9.88], [6.851, 10.071, 3.18], [10.273, 9.019, 0.498], [4.46, 9.574, 3.311], [6.071, 7.097, 7.446], [0.173, 9.036, 6.32], [10.391, 0.636, 3.95], [7.825, 8.065, 10.048], [7.883, 0.088, 0.077], [1.894, 8.918, 4.303]], "O": [[2.085, 4.461, 7.006], [1.567, 4.917, 9.52], [8.239, 1.707, 2.582], [1.008, 4.764, 4.06], [6.665, 2.339, 6.983], [5.021, 7.168, 10.378], [1.329, 6.845, 6.021], [9.887, 5.258, 10.547], [7.847, 4.691, 7.109], [6.122, 8.866, 5.513], [9.697, 5.765, 5.747], [8.451, 6.87, 1.808], [6.164, 4.118, 8.959], [1.452, 2.364, 2.555], [5.456, 0.727, 5.277], [5.349, 4.584, 6.44], [6.254, 7.697, 1.942], [3.849, 2.776, 2.415], [2.899, 8.888, 7.029], [3.247, 3.992, 4.672], [10.431, 6.726, 8.365], [4.786, 4.27, 0.34], [8.117, 3.092, 0.174], [8.093, 0.812, 5.195], [8.308, 7.957, 6.815], [3.497, 3.058, 8.723], [6.689, 2.892, 4.414], [5.266, 9.624, 0.631], [6.245, 9.792, 8.681], [7.178, 6.604, 4.731], [6.99, 5.606, 0.295], [3.903, 5.594, 8.568], [9.198, 9.7, 8.575], [6.226, 3.111, 1.8], [9.478, 8.98, 3.379], [3.772, 6.284, 5.516], [0.542, 6.827, 2.32], [10.35, 1.16, 1.15], [10.146, 4.18, 8.06], [10.226, 0.954, 6.962], [2.948, 4.985, 2.068], [2.885, 1.425, 10.598], [3.688, 0.459, 8.252]], "Si": [[6.321, 0.033, 10.01], [5.673, 9.983, 4.46], [2.822, 9.243, 2.912], [6.728, 1.683, 5.512], [7.246, 7.191, 0.669], [10.495, 10.193, 7.676], [6.501, 3.908, 7.38], [6.921, 7.527, 6.011], [2.689, 4.426, 8.456], [7.398, 3.081, 2.961], [0.587, 0.957, 2.492], [9.364, 4.375, 6.663], [1.808, 8.394, 5.93], [8.923, 9.391, 10.184], [4.702, 4.148, 1.989], [5.772, 9.27, 2.205], [4.022, 8.336, 0.249], [0.006, 5.324, 9.134], [2.703, 9.804, 8.404], [3.898, 1.626, 9.36]]}}, "structure_relaxed_by_dft": {"cubic_cell_side_angstrom": 10.608, "positions_angstrom": {"Al": [[8.679, 1.543, 0.804], [8.493, 0.058, 3.497], [8.545, 4.758, 0.858], [9.746, 1.571, 5.452], [0.134, 9.483, 4.454], [10.07, 7.246, 6.718], [6.262, 3.093, 10.517], [7.081, 6.026, 3.099], [9.874, 7.907, 1.945], [1.266, 9.669, 10.561], [9.846, 4.664, 4.179], [4.72, 4.915, 4.744], [7.144, 8.305, 8.321], [2.292, 3.737, 3.229], [2.874, 1.518, 1.63], [4.572, 6.242, 7.047], [5.274, 5.504, 9.789], [2.134, 6.486, 1.967], [2.126, 5.274, 5.47]], "N": [[5.453, 5.14, 3.105], [8.397, 4.498, 2.813], [3.154, 7.951, 1.718], [1.117, 10.212, 8.756], [9.526, 3.308, 5.365], [1.931, 10.486, 1.995], [5.51, 1.527, 9.935], [2.912, 8.938, 9.865], [6.816, 10.092, 3.167], [10.249, 8.982, 0.505], [4.431, 9.582, 3.299], [6.054, 7.103, 7.427], [0.181, 9.017, 6.31], [10.368, 0.627, 3.943], [7.799, 8.039, 10.019], [7.866, 0.086, 0.084], [1.883, 8.898, 4.289]], "O": [[2.073, 4.462, 6.985], [1.572, 4.884, 9.514], [8.233, 1.714, 2.573], [1.009, 4.74, 4.04], [6.665, 2.347, 6.978], [5.08, 7.157, 10.376], [1.315, 6.82, 5.989], [9.874, 5.249, 10.533], [7.833, 4.702, 7.089], [6.118, 8.851, 5.482], [9.676, 5.758, 5.719], [8.391, 6.847, 1.791], [6.149, 4.12, 8.936], [1.456, 2.336, 2.552], [5.424, 0.736, 5.293], [5.329, 4.594, 6.426], [6.225, 7.692, 1.969], [3.842, 2.745, 2.416], [2.9, 8.831, 7.021], [3.248, 3.983, 4.662], [10.426, 6.706, 8.345], [4.759, 4.25, 0.335], [8.098, 3.098, 0.17], [8.072, 0.803, 5.19], [8.303, 7.936, 6.79], [3.505, 3.05, 8.675], [6.663, 2.879, 4.404], [5.25, 9.607, 0.631], [6.226, 9.772, 8.648], [7.155, 6.573, 4.726], [6.954, 5.575, 0.299], [3.892, 5.596, 8.558], [9.167, 9.66, 8.555], [6.205, 3.087, 1.793], [9.431, 8.953, 3.374], [3.757, 6.289, 5.492], [0.52, 6.801, 2.337], [10.329, 1.161, 1.131], [10.12, 4.159, 8.042], [10.193, 0.96, 6.964], [2.936, 4.956, 2.057], [2.88, 1.42, 10.557], [3.682, 0.446, 8.216]], "Si": [[6.317, 0.049, 9.969], [5.644, 9.979, 4.452], [2.808, 9.211, 2.899], [6.71, 1.68, 5.51], [7.158, 7.178, 0.645], [10.468, 10.165, 7.667], [6.486, 3.917, 7.358], [6.905, 7.51, 5.995], [2.689, 4.415, 8.431], [7.381, 3.082, 2.956], [0.578, 0.939, 2.478], [9.346, 4.366, 6.639], [1.808, 8.364, 5.91], [8.901, 9.357, 10.168], [4.69, 4.123, 1.984], [5.749, 9.268, 2.208], [4.027, 8.303, 0.265], [0.014, 5.303, 9.117], [2.707, 9.759, 8.391], [3.898, 1.618, 9.32]]}}, "run_times": ["melt and quench on the learned potential PET-MAD-S 1.6 (with VASP's single points, to correct its pressure), 6 runs (99 to 101 atoms): 4,730 to 7,321 s each on 4 vCPUs (AMD EPYC).", "r²SCAN+rVV10 relaxation in VASP, 6 runs (99 to 101 atoms): 180 to 434 s each on 16 vCPUs (AMD EPYC, Intel Xeon).", "r²SCAN response to a field in VASP, 4 runs (99 to 101 atoms): 401 to 999 s each on 16 vCPUs (AMD EPYC, Intel Xeon).", "r²SCAN+rVV10 force constants in VASP, 4 runs (99 to 101 atoms): 348 to 660 s each on 16 vCPUs (AMD EPYC, Intel Xeon).", "r²SCAN+rVV10 elastic constants in VASP, 6 runs (99 to 101 atoms): 532 to 988 s each on 16 vCPUs (AMD EPYC, Intel Xeon).", "HSE06 levels in VASP, 4 runs (99 to 101 atoms): 73 to 127 s each on 16 vCPUs (AMD EPYC, Intel Xeon).", "r²SCAN optical spectrum in VASP, 4 runs (99 to 101 atoms): 470 to 694 s each on 16 vCPUs (AMD EPYC)."]}